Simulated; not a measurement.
{"formula": "Zr3TiRh2", "space_group": "P4mm", "property": "Bader charges", "method": {"name": "r²SCAN, with Bader's analysis of the density", "program": "our DFT code", "known_error": "In our tests on over 100 crystals, our DFT code's and VASP's mean charges of an element differed by 0.01 e in the median, and by about 0.3 e at most, in perchlorates, where our DFT code's match a calculation with all the electrons."}, "notes": ["Sites are numbered by element in the order of the structure's list, and are given only where an element's atoms differ by 0.05 e or more.", "A Bader charge is not an oxidation state: in a salt it's usually smaller, and in an alloy it also counts how the atoms share the space.", "Our own script averages the atoms' charges, and gives any maximum of the density on a bond between two like atoms of a non-metal or metalloid to those atoms.", "Electrons between the atoms, as in an electride, count as an atom's unless the density has a maximum there."], "structure": {"cell": {"a": 3.239, "c": 10.453}, "sites": [["Zr", "1a", 0, 0, 0], ["Zr", "1a", 0, 0, 0.3192], ["Zr", "1b", 0.5, 0.5, 0.5181], ["Ti", "1b", 0.5, 0.5, 0.8211], ["Rh", "1a", 0, 0, 0.6808], ["Rh", "1b", 0.5, 0.5, 0.159]], "relaxed_in": "r²SCAN", "starting_structure": "a calculated one from the Open Quantum Materials Database"}, "values": {"mean_charges_e": {"Zr": 0.87, "Ti": 0.92, "Rh": -1.65}, "charges_of_unlike_sites_e": {"Zr1": 0.76, "Zr2": 0.94, "Zr3": 0.92}, "mean_basin_volumes_Å3": {"Zr": 16.8, "Ti": 12.7, "Rh": 22.6}, "electrons_outside_the_atoms_per_formula_unit": 0.24}, "ground_state": {"method": "r²SCAN", "program": "our DFT code", "energy_above_hull_meV_per_atom": 51, "magnetic_order": "none"}, "notes_on_the_results": {"notes": ["The density has maxima away from the nuclei, whose 0.24 electrons per formula unit belong to no atom."]}, "run_times": {"this_property": ["Our DFT code, r²SCAN single point with Bader charges (6 atoms, 768 k-points): 28 s on 4 vCPUs (AMD EPYC)."]}}